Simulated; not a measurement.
{"formula": "C2H8N2S2Zn2", "space_group": "Pbca", "property": "relaxed structure and formation energy", "method": {"name": "r²SCAN+rVV10", "program": "dft", "known_error": "On molecular and organic crystals with hydrogen in our tests, none with a Hubbard U, it put 14 formation energies 0.1 eV per atom below their measured enthalpies, and made volumes 5% too small, on average. Its competing phases and elements may have used any of our builds. Put on one zero, their energies agreed within 0.13 meV per atom in nine of ten, but about one magnetic run in fifty ended in another state."}, "notes": ["The hull is built from a list of measured and predicted phases of these elements, in the same method. Most of those were relaxed by a learned potential and then loosely by DFT, which in a few left the potential's cell as it was.", "The formation energy leaves out zero-point energy, which matters with so much hydrogen, and in our tests those of compounds rich in N–H bonds lay 0.06 to 0.19 eV per atom below their measured enthalpies.", "An organic compound can lie far above the hull and still keep, since its bonds change only over high barriers.", "The groups are judged by their atoms' distances, and leave out bonds to metals.", "A label such as H1 counts that element's sites, in the structure's order.", "Our list of phases has no other structure of this formula, so none was compared.", "The gap in r²SCAN+rVV10 is typically 20 to 30% too narrow, by our tests."], "structure": {"cell": {"a": 6.156, "b": 17.115, "c": 6.311}, "sites": [["N", "8c", -0.0103, 0.1093, 0.0512], ["H", "8c", 0.0531, 0.5385, 0.7131], ["H", "8c", 0.0367, 0.6114, 0.2889], ["H", "8c", 0.1522, 0.12, 0.029], ["H", "8c", 0.2412, 0.5224, 0.507], ["Zn", "8c", 0.1564, 0.7044, 0.5999], ["C", "8c", 0.0694, 0.5335, 0.5407], ["S", "8c", 0.0255, 0.6836, 0.9413]], "relaxed_in": "r²SCAN+rVV10", "before_relaxation": {"source": "a measured one from the Crystallography Open Database", "space_group": "Pbca", "cell": {"a": 6.205, "b": 17.263, "c": 6.393}, "sites": [["N", "8c", 0.0029, 0.1071, 0.0563], ["H", "8c", 0.0241, 0.5337, 0.6884], ["H", "8c", 0.0388, 0.6067, 0.3057], ["H", "8c", 0.145, 0.1118, 0.0527], ["H", "8c", 0.2217, 0.5282, 0.5363], ["Zn", "8c", 0.1498, 0.7043, 0.6], ["C", "8c", 0.0702, 0.5329, 0.5411], ["S", "8c", 0.0193, 0.6829, 0.94]]}}, "values": {"formation_energy_eV_per_atom": -0.416, "energy_above_hull_meV_per_atom": 50, "cohesive_energy_eV_per_atom": 3.74, "band_gap_eV": 3.67, "gap_is_direct": true, "least_direct_gap_eV": 3.67, "density_g_per_cm3": 2.55, "volume_Å3_per_atom": 10.39, "magnetic_order": "none", "covalent_groups_of_non_metals_per_formula_unit": {"C2H8N2": 1}, "dimensions_of_bonding": 3, "is_polar": false, "nearest_neighbours_Å": {"N–H": 1.02, "H–C": 1.1, "N–Zn": 2.09, "Zn–S": 2.31}, "neighbours": {"N": "2 H at 1.02 and 1.03 Å (106° apart), 1 C at 1.47 Å and 1 Zn at 2.09 Å (C–N–Zn 114°)", "H1 and H4": "1 C at 1.10 Å", "H2": "1 N at 1.02 Å, facing 1 S at 2.52 Å (N–H···S 151°)", "H3": "1 N at 1.03 Å, facing 1 S at 2.33 Å (N–H···S 161°)", "Zn": "1 N at 2.09 Å and 3 S (2 at 2.31 and 1 at 2.33 Å) [ZnNS₃ tetrahedron, angles 99 to 115°]", "C": "2 H at 1.10 Å (107° apart), 1 N at 1.47 Å and 1 C at 1.52 Å (N–C–C 113°)", "S": "3 Zn (2 at 2.31 and 1 at 2.33 Å)"}, "shortest_distances_of_other_pairs_Å": {"Zn–Zn": 3.52}, "lowest_mixture_of_other_formulas": [{"formula": "NH3", "space_group": "P2_13", "share_of_atoms": 0.5, "formation_energy_eV_per_atom": -0.365, "structure_is_from": "the Materials Project"}, {"formula": "ZnS", "space_group": "F-43m", "share_of_atoms": 0.25, "formation_energy_eV_per_atom": -0.973, "structure_is_from": "the Materials Project"}, {"formula": "CH4", "space_group": "I-43m", "share_of_atoms": 0.156, "formation_energy_eV_per_atom": -0.258, "structure_is_from": "the Materials Project"}, {"formula": "C", "share_of_atoms": 0.094}], "energy_above_that_mixture_meV_per_atom": 50}, "measured": ["Measured at 295 K: a = 6.205 Å, b = 17.263 Å and c = 6.393 Å (Ouyang et al., Chemical Communications, 2003; COD 7104034). The relaxed volume is 2.9% smaller. In the measured cell, the relaxed fractional coordinates put every atom but H within 0.10 Å of its measured place, and every H within 0.26 Å. A measured place of H is often rough, above all where it was found with X-rays, which hardly see H and put it too near the atom that it is bonded to.", "Measured: volume 10.70 Å³/atom (295 K, diffraction)."], "notes_on_the_results": {"notes": ["DFT reaches this structure both by itself and after a learned potential has taken the relaxation's first steps. No distortion of lower symmetry was looked for, except any that an order of spins or orbitals brings, so the crystal may be unstable against one.", "Through its 1 N and 3 S, Zn shares corners with 6 Zn (Zn–S–Zn 99 to 105°). That count leaves out C.", "The formation energy is relative to N₂ molecules, H₂ molecules, hcp Zn, graphite and orthorhombic S₈.", "The relaxed crystal is itself among the listed phases, and the Materials Project or the COD lists a sample in its space group.", "No moments survive from a start with parallel spins.", "The band gap is direct, at Γ."]}, "run_times": {"relaxation_and_ground_state": ["The learned potential PET-MAD, first guess at the structure, which DFT may not use (64 atoms): 17 s on 4 vCPUs (AMD EPYC).", "r²SCAN+rVV10 single point, 3 runs (64 atoms): from 14 s to 17 s (both of those: 18 k-points, spin-polarised) on 16 vCPUs (AMD EPYC), summing to 47 s.", "r²SCAN+rVV10 relaxation, 2 runs (64 atoms, 7 steps): 18 s (12 k-points) and 21 s (18 k-points) on 16 vCPUs (AMD EPYC).", "r²SCAN+rVV10 single point with band energies, 2 runs (64 atoms, 18 k-points): 9 s (bands at 4 k-points) and 19 s (bands at 36 k-points) on 16 vCPUs (AMD EPYC).", "Together these used 32 vCPU-minutes."]}}